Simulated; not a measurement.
{"formula": "LaOs2", "space_group": "P6_3/mmc", "property": "relaxed structure and ground state", "method": {"name": "r²SCAN", "program": "VASP 6.6.1", "in_general": "The crystal is relaxed with density functional theory in VASP, a plane-wave PAW code, using r²SCAN, a meta-GGA functional, with spin. DFT starts from a learned potential's guess (PET-MAD or PET-OMat) where that lies near the starting structure, and from the starting structure too where the guess goes far. A few collinear magnetic orders are tried wherever a moment survives, and the relaxation keeps the starting symmetry unless such an order lowers it. All this is at 0 K, for perfectly ordered crystals, without zero-point energy, spin–orbit coupling, a Hubbard U or long-range dispersion forces. VASP gives the energies, forces and stresses, and our own optimiser moves the atoms and the cell, with the stress corrected for the finite cutoff."}, "values": {"volume_Å3_per_atom": 19.15, "density_g_per_cm3": 15.01, "formation_energy_eV_per_atom": -0.066, "cohesive_energy_eV_per_atom": 6.74, "band_gap_eV": 0.0, "magnetic_order": "none"}, "structure": {"cell": {"a": 5.336, "c": 9.321}, "sites": [["La", "4f", "1/3", "2/3", 0.0651], ["Os", "2a", 0, 0, 0], ["Os", "6h", 0.8308, 0.6616, 0.25]], "relaxed_in": "r²SCAN", "starting_structure": "a calculated one from the Materials Project", "before_relaxation": {"space_group": "P6_3/mmc", "cell": {"a": 5.346, "c": 9.327}, "sites": [["La", "4f", "1/3", "2/3", 0.0651], ["Os", "2a", 0, 0, 0], ["Os", "6h", 0.8308, 0.6616, 0.25]]}}, "notes_on_the_results": {"notes": ["Relaxed LaOs₂: space group P6_3/mmc, 12 atoms in the primitive cell, 19.15 Å³ per atom, 15.01 g/cm³", "Neighbours: La has 12 Os (3 at 3.14, 6 at 3.18 and 3 at 3.31 Å) and 4 La (3 at 3.31 and 1 at 3.45 Å). Os1 has 6 Os at 2.81 Å and 6 La at 3.14 Å [icosahedron]. Os2 has 6 Os (2 at 2.63, 2 at 2.71 and 2 at 2.81 Å) and 6 La (4 at 3.18 and 2 at 3.31 Å) [icosahedron].", "Formation energy: −0.066 eV per atom, from double hcp La (space group P6_3/mmc) and hcp Os (space group P6_3/mmc).", "Cohesive energy: 6.74 eV per atom, from free atoms. The elements' own are La 3.93, Os 8.04. These all leave out spin–orbit coupling, which usually lowers a free atom's energy more than a bound one's, and so would probably lower the crystal's cohesive energy.", "Magnetism: no moments. No lower state came from starting with parallel or opposed spins.", "Band gap (r²SCAN): none, so it is a metal. The density of states at the Fermi level, averaged over about 0.1 eV, is 1.01 per eV per atom."]}, "run_times": {"this_calculation": ["VASP, r²SCAN single point, 8 runs (12 atoms, light settings): from 9.1 min (32 k-points, spin-polarised) to 17 min (144 k-points, spin-polarised) on 4 vCPUs, summing to 1.7 h.", "VASP, r²SCAN single point, 2 runs (12 atoms): 4.2 min (144 k-points, spin-polarised, light settings) and 6.2 min (320 k-points) on 16 vCPUs (AMD EPYC).", "The learned potential PET-OMat, finite-difference Hessian to precondition DFT's relaxation (12 atoms): 10 s on 4 vCPUs (AMD EPYC).", "VASP, r²SCAN relaxation (12 atoms, 144 k-points, 6 steps): 28 min on 16 vCPUs (AMD EPYC).", "VASP, r²SCAN single point with band energies (12 atoms, 320 k-points, bands at 64 k-points): 26 min on 16 vCPUs (Intel Xeon).", "Together these used 24 vCPU-hours."]}}